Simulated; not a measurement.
{"formula": "Rb3PuNb2O8", "space_group": "P-3m1", "property": "band gap", "method": {"name": "HSE06, without phonons or spin–orbit coupling", "program": "dft", "known_error": "We have no test on such magnets, and in our tests on four magnetic dioxides of actinides HSE06 missed the measured gap by 0.3 eV on average."}, "notes": ["The least direct gap is taken within one spin.", "HSE06 with spin–orbit coupling isn't set up here for magnets.", "Spin–orbit coupling, which is left out, splits a partly filled f shell, and may change this gap markedly.", "The remaining notes are on the crystal's structure and ground state.", "A partly filled 5f shell has several states in r²SCAN, and a calculation can end in one that is up to 0.1 eV per atom above the lowest, with another gap and another ranking of the magnetic orders.", "r²SCAN puts the filled 5f levels of plutonium too high and the empty ones too low, so the real gap may be much wider than r²SCAN's, as it was by 1.5 to 2 eV in our tests of three dioxides.", "The ground state's two gaps alone don't show whether spin–orbit coupling has inverted the bands.", "r²SCAN can choose the wrong magnetic order, or give one to a crystal that really has none."], "caution": "The crystal's structure or ground state is in some doubt; see the notes after the results.", "structure": {"cell": {"a": 6.231, "c": 7.99}, "sites": [["Rb", "1a", 0, 0, 0], ["Rb", "2d", "1/3", "2/3", 0.3228], ["Pu", "1b", 0, 0, 0.5], ["Nb", "2d", "1/3", "2/3", 0.7673], ["O", "2d", "1/3", "2/3", 0.9911], ["O", "6i", 0.1713, 0.8287, 0.6819]], "relaxed_in": "r²SCAN", "starting_structure": "a calculated one from the Alexandria database"}, "values": {"band_gap_eV": 3.12, "gap_type": "indirect", "valence_top_at": "H", "conduction_bottom_at": "Γ", "least_direct_gap_eV": 3.17, "least_direct_gap_at": "Γ", "band_gap_with_spin_orbit_eV": null}, "ground_state": {"method": "r²SCAN", "program": "dft", "energy_above_hull_meV_per_atom": 9, "band_gap_eV": 0.83, "band_gap_with_spin_orbit_eV": 0.33, "magnetic_order": "ferromagnetic", "kind_of_order_is_decided_in_this_method": false}, "notes_on_the_results": {"notes": ["Both edges belong to the majority spin.", "The remaining notes are on the crystal's structure and ground state.", "The ground state's moments on plutonium are the spins alone, without the orbital moments that spin–orbit coupling brings. The real moments on plutonium, and their order, may be quite different, or they may vanish.", "The magnetic order is undecided, since the lowest states are too close to rank with confidence.", "A run with spin–orbit coupling can settle in several states, so it was started both afresh and from the saved density of a run without the coupling. The start from the density gives the values with the coupling, since it ended 153 meV per Pu atom below the fresh start, which had a gap of 0.20 eV. These starts can't rule out a still lower state. Each run that read the density was on the DFT code, and its time includes a repeat of the run that saved it."]}, "run_times": {"this_property": ["HSE06 single point with band energies, 2 runs (14 atoms, 36 k-points, bands at 3 k-points, spin-polarised): 64 s to 5.5 min each on 16 vCPUs.", "PBEsol+U single point, 2 runs (14 atoms, 18 k-points, spin-polarised): 15 to 16 s each on 4 vCPUs (Intel Xeon).", "PBEsol+U search for the lowest filling of the orbitals (14 atoms, 18 k-points, spin-polarised, light settings): 89 s on 4 vCPUs (Intel Xeon).", "Together these used 1.9 vCPU-hours."]}}